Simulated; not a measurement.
{"series": "Monolayers with Sc on the site of a cation beside a vacancy on the site of an anion", "what_changes": "the host", "about": "These values are gathered from the members' own records, and the series may have further members that aren't given here. A pair of members is compared in the methods that have both. The methods disagree on it if two put it in opposite orders, each by more than any stated margin, and it's otherwise too close to tell if one is within that margin. Signs are counted likewise. A percentage is null where the mean size is within the margin. Agreement between methods doesn't show that they're right.", "quantities": [{"quantity": "the neutral defect's formation energy, with every element from its own phase, in eV", "methods_and_checks": ["Plane-wave DFT, of single defects or pairs in free-standing monolayers, in cells of 72 to 252 sites at Γ, with no spin–orbit coupling. Each charge's lowest shape and spin was searched for, and charged cells are corrected to a lone defect. HSE06, r²SCAN+rVV10 and rev-vdW-DF2 are relaxed on their own lattices. The screened hybrid, whose exact exchange follows the sheet's screening, is a single point on HSE06's structure. X_Y is X on a site of Y, v a vacancy, ad an adatom and i an interstitial. The levels missed their lab check, by about 15% of the gap against 12 that were measured on substrates, and ordered those no better than chance. HSE06's type of doping was right in 24 of 26 cases. No formation energy was checked against a measurement."], "members": [{"member": "Sc_Mo–v_S in MoS₂", "HSE06": 2.98, "r²SCAN+rVV10": 2.7, "rev-vdW-DF2": 2.82}, {"member": "Sc_W–v_S in WS₂", "HSE06": 3.05, "r²SCAN+rVV10": 2.75, "rev-vdW-DF2": 2.8}, {"member": "Sc_W–v_Se in WSe₂", "HSE06": 2.2, "r²SCAN+rVV10": 1.88, "rev-vdW-DF2": 1.98}, {"member": "Sc_Mo–v_Se in MoSe₂", "HSE06": 2.37, "r²SCAN+rVV10": 2.16, "rev-vdW-DF2": 2.19}, {"member": "Sc_Mo–v_Te in MoTe₂", "HSE06": 1.17, "r²SCAN+rVV10": 1.05, "rev-vdW-DF2": 1.19}], "agreement": {"margin": 0.1, "all methods": {"on_each_member's_sign": {"agree": 5, "disagree": 0}, "on_each_pair's_order": {"agree": 9, "disagree": 0, "too_close_to_tell": 1}}, "r²SCAN+rVV10 against HSE06": {"on_each_member's_sign": {"agree": 5, "disagree": 0}, "on_each_pair's_order": {"agree": 9, "disagree": 0, "too_close_to_tell": 1}, "mean_difference": -0.246, "mean_absolute_difference_as_percent_of_the_mean_size": 10.5, "mean_absolute_difference_in_changes_between_members_as_percent_of_their_mean_size": 10.8}, "rev-vdW-DF2 against HSE06": {"on_each_member's_sign": {"agree": 5, "disagree": 0}, "on_each_pair's_order": {"agree": 9, "disagree": 0, "too_close_to_tell": 1}, "mean_difference": -0.158, "mean_absolute_difference_as_percent_of_the_mean_size": 7.1, "mean_absolute_difference_in_changes_between_members_as_percent_of_their_mean_size": 13.2}}}, {"quantity": "the (+1/0) level, in eV above the middle of each method's own gap", "methods_and_checks": ["Plane-wave DFT, of single defects or pairs in free-standing monolayers, in cells of 72 to 252 sites at Γ, with no spin–orbit coupling. Each charge's lowest shape and spin was searched for, and charged cells are corrected to a lone defect. HSE06, r²SCAN+rVV10 and rev-vdW-DF2 are relaxed on their own lattices. The screened hybrid, whose exact exchange follows the sheet's screening, is a single point on HSE06's structure. X_Y is X on a site of Y, v a vacancy, ad an adatom and i an interstitial. The levels missed their lab check, by about 15% of the gap against 12 that were measured on substrates, and ordered those no better than chance. HSE06's type of doping was right in 24 of 26 cases. No formation energy was checked against a measurement."], "members": [{"member": "Sc_Mo–v_S in MoS₂", "note": "HSE06's gap is 2.22 eV.", "HSE06": -0.99, "screened hybrid": -0.97, "r²SCAN+rVV10": -0.98, "rev-vdW-DF2": -0.99}, {"member": "Sc_W–v_S in WS₂", "note": "HSE06's gap is 2.36 eV.", "HSE06": -1.15, "screened hybrid": -1.14, "r²SCAN+rVV10": -1.1, "rev-vdW-DF2": -1.13}, {"member": "Sc_W–v_Se in WSe₂", "note": "HSE06's gap is 2.08 eV. At the charge +1, r²SCAN+rVV10 has another shape or spin than HSE06, and rev-vdW-DF2 starts from that.", "HSE06": -1.11, "screened hybrid": -1.11, "r²SCAN+rVV10": -1.06, "rev-vdW-DF2": -1.02}, {"member": "Sc_Mo–v_Se in MoSe₂", "note": "HSE06's gap is 1.98 eV. At the charge +1, r²SCAN+rVV10 has another shape or spin than HSE06, and rev-vdW-DF2 starts from that.", "HSE06": -0.89, "screened hybrid": -0.86, "r²SCAN+rVV10": -0.85, "rev-vdW-DF2": -0.85}, {"member": "Sc_Mo–v_Te in MoTe₂", "note": "HSE06's gap is 1.57 eV.", "HSE06": -0.59, "screened hybrid": -0.53, "r²SCAN+rVV10": -0.52, "rev-vdW-DF2": -0.46}], "agreement": {"margin": 0.1, "all methods": {"on_each_member's_sign": {"agree": 5, "disagree": 0}, "on_each_pair's_order": {"agree": 7, "disagree": 0, "too_close_to_tell": 3}}, "screened hybrid against HSE06": {"on_each_member's_sign": {"agree": 5, "disagree": 0}, "on_each_pair's_order": {"agree": 8, "disagree": 0, "too_close_to_tell": 2}, "mean_difference": 0.024, "mean_absolute_difference_as_percent_of_the_mean_size": 2.5, "mean_absolute_difference_in_changes_between_members_as_percent_of_their_mean_size": 10.4}, "r²SCAN+rVV10 against HSE06": {"on_each_member's_sign": {"agree": 5, "disagree": 0}, "on_each_pair's_order": {"agree": 7, "disagree": 0, "too_close_to_tell": 3}, "mean_difference": 0.044, "mean_absolute_difference_as_percent_of_the_mean_size": 4.7, "mean_absolute_difference_in_changes_between_members_as_percent_of_their_mean_size": 9.7}, "rev-vdW-DF2 against HSE06": {"on_each_member's_sign": {"agree": 5, "disagree": 0}, "on_each_pair's_order": {"agree": 7, "disagree": 0, "too_close_to_tell": 3}, "mean_difference": 0.056, "mean_absolute_difference_as_percent_of_the_mean_size": 5.9, "mean_absolute_difference_in_changes_between_members_as_percent_of_their_mean_size": 24.6}}}, {"quantity": "the (0/-1) level, in eV above the middle of each method's own gap", "methods_and_checks": ["Plane-wave DFT, of single defects or pairs in free-standing monolayers, in cells of 72 to 252 sites at Γ, with no spin–orbit coupling. Each charge's lowest shape and spin was searched for, and charged cells are corrected to a lone defect. HSE06, r²SCAN+rVV10 and rev-vdW-DF2 are relaxed on their own lattices. The screened hybrid, whose exact exchange follows the sheet's screening, is a single point on HSE06's structure. X_Y is X on a site of Y, v a vacancy, ad an adatom and i an interstitial. The levels missed their lab check, by about 15% of the gap against 12 that were measured on substrates, and ordered those no better than chance. HSE06's type of doping was right in 24 of 26 cases. No formation energy was checked against a measurement."], "members": [{"member": "Sc_Mo–v_S in MoS₂", "note": "HSE06's gap is 2.22 eV.", "HSE06": -0.08, "screened hybrid": -0.07, "r²SCAN+rVV10": -0.08, "rev-vdW-DF2": -0.15}, {"member": "Sc_W–v_S in WS₂", "note": "HSE06's gap is 2.36 eV.", "HSE06": -0.2, "screened hybrid": -0.18, "r²SCAN+rVV10": -0.17, "rev-vdW-DF2": -0.23}, {"member": "Sc_W–v_Se in WSe₂", "note": "HSE06's gap is 2.08 eV.", "HSE06": -0.21, "screened hybrid": -0.18, "r²SCAN+rVV10": -0.16, "rev-vdW-DF2": -0.19}, {"member": "Sc_Mo–v_Se in MoSe₂", "note": "HSE06's gap is 1.98 eV. At the charge -1, r²SCAN+rVV10 has another shape or spin than HSE06, and rev-vdW-DF2 starts from that.", "HSE06": -0.16, "screened hybrid": -0.15, "r²SCAN+rVV10": -0.06, "rev-vdW-DF2": -0.06}, {"member": "Sc_Mo–v_Te in MoTe₂", "note": "HSE06's gap is 1.57 eV.", "HSE06": 0.06, "screened hybrid": 0.15, "r²SCAN+rVV10": 0.17, "rev-vdW-DF2": 0.28}], "agreement": {"margin": 0.1, "all methods": {"on_each_member's_sign": {"agree": 2, "disagree": 0, "too_close_to_tell": 3}, "on_each_pair's_order": {"agree": 4, "disagree": 0, "too_close_to_tell": 6}}, "screened hybrid against HSE06": {"on_each_member's_sign": {"agree": 3, "disagree": 0, "too_close_to_tell": 2}, "on_each_pair's_order": {"agree": 6, "disagree": 0, "too_close_to_tell": 4}, "mean_difference": 0.032, "mean_absolute_difference_as_percent_of_the_mean_size": 22.5, "mean_absolute_difference_in_changes_between_members_as_percent_of_their_mean_size": 27.3}, "r²SCAN+rVV10 against HSE06": {"on_each_member's_sign": {"agree": 2, "disagree": 0, "too_close_to_tell": 3}, "on_each_pair's_order": {"agree": 4, "disagree": 0, "too_close_to_tell": 6}, "mean_difference": 0.058, "mean_absolute_difference_as_percent_of_the_mean_size": 40.8, "mean_absolute_difference_in_changes_between_members_as_percent_of_their_mean_size": 43.9}, "rev-vdW-DF2 against HSE06": {"on_each_member's_sign": {"agree": 2, "disagree": 0, "too_close_to_tell": 3}, "on_each_pair's_order": {"agree": 4, "disagree": 0, "too_close_to_tell": 6}, "mean_difference": 0.048, "mean_absolute_difference_as_percent_of_the_mean_size": 62.0, "mean_absolute_difference_in_changes_between_members_as_percent_of_their_mean_size": 107.6}}}]}